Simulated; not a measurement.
{"material": "P4₂/nmc HfO₂(001) on P-6m2 WN(10-12), which rearranged", "what": "A dielectric film's permittivity, and the inverse capacitance of its ideal interface, calculated in r²SCAN+rVV10", "check_against_measurements": "The interface capacitance from this method failed its check against measurements, so it is only an ideal, abrupt interface's and shouldn't be taken for a real device's. On six measured capacitors it did worse than guessing, being about 60 m²/F too low for two of amorphous Al₂O₃, for which sapphire stood in, and from 7 too low to 9 too high for the others. The permittivities were far better than guessing, but also missed the bars that were set beforehand: the static one through a few crystals with soft modes, and the electronic one narrowly.", "cell": {"method": "Both lattices are from r²SCAN+rVV10 in VASP, and the electrode is strained to fit the film. This is the pair's smallest fit, whose faces needn't be those that would grow. The learned potential PET-MAD, with D3's dispersion, relaxed 32 placings and chose the endings and how the two lie. r²SCAN+rVV10 in our DFT code then relaxed the stack to 0.01 eV/Å, within any symmetry that it nearly had, and with the electrode's last 3 Å held where that potential left it. The DFT runs have no spin. It wasn't searched for unstable modes, and nothing tests whether the two would react.", "film": {"bulk_lattice_lengths_A": [3.564, 3.564, 5.152], "atoms": 135, "thickness_between_outer_atoms_A": 22.9, "plane_at_the_interface_before_relaxing": "5 O"}, "electrode": {"bulk_lattice_lengths_A": [2.845, 2.845, 2.888], "atoms": 64, "thickness_between_outer_atoms_A": 9.4, "plane_at_the_interface_before_relaxing": "4 W", "strain_in_the_plane": "−0.9% and −1.3%"}, "shortest_distance_across": "1.92 Å, from the electrode's W to the film's O"}, "warnings": ["Some of these results are doubtful; see the notes after them."], "definitions": "The permittivity is along the film's normal. For a film of thickness t, 1/C per area is t/(ε ε₀) plus this one interface's inverse capacitance, and a capacitor's other interface adds its own. t counts from where the film would begin if all its atoms had the density of its middle, and each Å by which that plane is moved into the film adds 11.29/ε m²/F. A negative value only means that the film acts thinner than t. The added oxide thickness is the same quantity in Å of SiO₂. The electrode's imperfect screening is included. A small part of that, the Fermi level's rise within its bands, was worked out from its levels outside the program. Here t counts from 1.23 Å above the electrode's highest atom. Our DFT code's own output counts t from the input's dielectric_boundary, midway between the two sides, and lacks that small part, so it prints another value.", "with_relaxed_ions": {"method": "r²SCAN+rVV10, on 4×4 k-points with 0.15 eV of Gaussian smearing. A charged sheet over the film draws in 3×10¹² electrons per cm², and the values come from a straight line through the potential's change in the film. The ions relax in its field, at 0 K, with the film free along its normal and in shear but clamped in its plane. Constant forces cancel those that the first relaxation left.", "program": "Our DFT code (PAW, 500 eV)", "known_error": "The permittivity was a median of 4% from measurements at room temperature, on 39 crystals, but four of the five measured above 30 came out 18 to 110% too high. The inverse capacitance failed its check, and in trials on about 40 stacks a thicker film, a tighter relaxation or an electrode's finer k-mesh moved it by up to 0.8 m²/F, but for one that then fell into another structure.", "warnings": ["Some of these results are doubtful; see the notes after them."], "errors_from_the_lines_bend_and_any_leak_alone": {"permittivity": 0.3, "inverse_capacitance_m2_per_F": 0.2}, "static_permittivity": 16.3, "inverse_interface_capacitance_m2_per_F": 0.0, "added_oxide_thickness_A": 0.0, "notes_on_the_results": {"warnings": ["The gate stack's results may be inaccurate because the permittivity varies by 2.1% near the middle of the film. Use a thicker film of one material."]}}, "with_frozen_ions": {"method": "r²SCAN+rVV10, on 4×4 k-points with 0.15 eV of Gaussian smearing. A charged sheet over the film draws in 3×10¹² electrons per cm², and the values come from a straight line through the potential's change in the film. The ions are frozen.", "program": "Our DFT code (PAW, 500 eV)", "known_error": "The permittivity was 5% too high on average, against 36 measured crystals. This inverse capacitance wasn't compared with measurements. A k-mesh twice as fine moved it by up to 0.3 m²/F on ten electrodes. VASP repeated it within 0.5 on five of the six stacks that had a value in both codes.", "errors_from_the_lines_bend_and_any_leak_alone": {"permittivity": 0.02, "inverse_capacitance_m2_per_F": 0.1}, "electronic_permittivity": 4.44, "inverse_interface_capacitance_m2_per_F": -0.7, "added_oxide_thickness_A": -0.2}, "bulk_crystal": {"method": "The dielectric response of the film's bulk crystal in r²SCAN+rVV10, along the film's normal, at 0 K and in a fixed cell", "program": "our DFT code", "known_error": "Against measurements, the electronic value was 5% too high on average (41 crystals). The static one was a median of 5% off (43), but up to 60% too high where a mode is soft, and over three times too high in rutile.", "warnings": ["Some of these results are doubtful; see the notes after them."], "pressure_at_this_lattice_GPa": 1.3, "static_permittivity": 16.9, "electronic_permittivity": 4.48, "notes_on_the_results": {"warnings": ["The static dielectric tensor may be off by 0.2% because a polar mode is soft. Rerun with .accuracy('high') and without any SCF tolerance, then compare the two tensors."]}}, "structure": {"about": "As relaxed above. The first 135 atoms are the film's.", "cell_in_the_plane_A": [[3.564, 7.128], [-7.128, 3.564]], "symbols": "O Hf O O Hf O O Hf O O Hf O O Hf O O Hf O O Hf O O Hf O O Hf O O Hf O O Hf O O Hf O O Hf O O Hf O O Hf O O Hf O O Hf O O Hf O O Hf O O Hf O O Hf O O Hf O O Hf O O Hf O O Hf O O Hf O O Hf O O Hf O O Hf O O Hf O O Hf O O Hf O O Hf O O Hf O O Hf O O Hf O O Hf O O Hf O O Hf O O Hf O O Hf O O Hf O O Hf O O Hf O O Hf O N W N W N W N W N W N W N W N W N W N W N W N W N W N W N W N W N W N W N W N W N W N W N W N W N W N W N W N W N W N W N W N W", "positions_A": "-2.00 3.34 39.71; -2.00 5.12 38.77; -3.78 5.12 37.84; -2.00 3.31 37.10; -3.78 3.23 36.14; -3.78 5.02 35.14; -2.00 3.23 34.53; -2.00 5.02 33.53; -3.78 5.01 32.52; -2.00 3.23 31.95; -3.78 3.22 30.93; -3.79 5.01 29.91; -2.01 3.22 29.36; -2.00 5.01 28.34; -3.79 5.01 27.32; -2.01 3.22 26.78; -3.79 3.21 25.75; -3.78 5.00 24.74; -1.99 3.21 24.19; -2.00 5.00 23.17; -3.79 4.95 22.18; -2.00 3.17 21.61; -3.78 3.21 20.61; -4.24 4.92 19.72; -2.16 3.38 19.00; -1.75 4.93 17.72; -3.78 4.74 17.29; -2.00 6.90 39.71; -2.00 8.68 38.77; -3.78 8.68 37.84; -2.00 6.87 37.10; -3.78 6.80 36.14; -3.78 8.59 35.14; -2.00 6.80 34.53; -2.00 8.58 33.53; -3.78 8.57 32.51; -2.00 6.79 31.95; -3.79 6.79 30.93; -3.79 8.57 29.91; -2.01 6.79 29.36; -2.01 8.57 28.34; -3.79 8.57 27.31; -2.00 6.79 26.76; -3.79 6.78 25.75; -3.77 8.56 24.72; -1.99 6.78 24.16; -2.03 8.56 23.13; -3.81 8.49 22.14; -2.04 6.72 21.52; -3.86 6.68 20.57; -3.88 8.50 19.57; -2.15 6.60 18.85; -2.19 8.47 18.07; -3.79 8.97 16.94; -5.56 3.34 39.71; -5.56 5.12 38.77; -0.22 1.55 37.84; -5.56 3.31 37.10; 3.35 6.80 36.14; -0.22 1.46 35.14; -5.56 3.23 34.53; -5.57 5.02 33.53; -0.22 1.45 32.51; -5.57 3.23 31.95; -0.22 -0.34 30.93; -0.22 1.44 29.91; -5.57 3.22 29.36; -5.57 5.01 28.34; -0.22 1.44 27.31; -5.57 3.22 26.77; -0.22 -0.36 25.74; -0.20 1.43 24.73; -5.55 3.20 24.18; -5.60 5.00 23.18; -0.23 1.31 22.15; -5.59 3.12 21.57; -0.20 -0.31 20.54; -0.43 1.49 19.59; -5.95 3.23 18.85; -5.70 5.03 17.97; -0.46 1.83 17.08; 1.57 3.34 39.71; 1.57 5.12 38.77; -0.22 5.12 37.84; 1.57 3.31 37.10; -0.22 3.23 36.14; -0.22 5.02 35.14; -5.56 6.80 34.53; 1.56 5.02 33.53; -0.22 5.01 32.51; 1.56 3.23 31.95; -0.22 3.23 30.93; -0.22 5.01 29.90; 1.56 3.23 29.36; 1.56 5.00 28.33; -0.22 5.00 27.30; 1.56 3.22 26.78; -0.22 3.22 25.75; -0.23 5.00 24.70; 1.56 3.22 24.19; 1.54 4.99 23.12; -0.25 4.99 22.08; 1.49 3.17 21.61; -0.25 3.26 20.53; -0.23 4.99 19.43; 1.49 3.21 18.97; 1.66 4.99 17.99; 0.12 4.54 16.81; 1.57 6.90 39.71; -2.00 1.56 38.77; -0.22 8.68 37.84; 1.57 6.87 37.10; -0.22 6.80 36.13; -0.22 8.59 35.14; 1.56 6.80 34.53; -2.00 1.45 33.53; -3.78 1.45 32.51; 1.56 6.79 31.94; -0.22 6.79 30.93; -3.79 1.44 29.91; 1.56 6.79 29.35; -2.01 1.45 28.34; -3.79 1.44 27.32; 1.56 6.78 26.75; -0.23 6.78 25.73; -3.76 1.43 24.73; 1.57 6.76 24.14; -2.01 1.43 23.16; -0.22 8.49 22.15; 1.53 6.70 21.46; -0.25 6.75 20.52; -0.42 8.57 19.59; 1.36 6.83 18.74; -2.22 1.59 17.99; -4.09 2.01 17.21; 2.90 7.36 6.00; 1.92 5.83 6.73; -4.55 7.43 7.18; -0.10 7.46 7.80; -3.87 9.86 8.37; -4.76 8.07 9.17; 1.24 7.90 9.53; 0.33 6.13 10.35; -3.44 8.58 10.83; -2.55 1.44 11.64; 1.68 6.59 12.01; 0.76 4.84 12.86; -1.24 1.89 13.25; 1.43 7.31 14.19; 2.06 5.36 14.46; 1.21 3.47 15.23; -5.12 4.69 6.00; -6.10 3.16 6.73; -1.88 8.32 7.18; -0.99 1.22 7.80; -4.76 3.63 8.37; -2.09 8.97 9.17; 0.35 1.65 9.54; 3.03 7.02 10.36; -4.33 2.34 10.82; 0.10 2.34 11.66; -6.32 3.92 12.03; -3.66 9.30 12.90; -5.69 6.40 13.19; -6.36 4.61 14.16; -2.28 9.75 14.43; -3.34 7.79 15.31; -2.45 5.58 6.00; -3.42 4.05 6.73; -2.77 2.09 7.18; -5.45 5.67 7.80; -2.09 4.52 8.37; -2.98 2.73 9.15; -4.11 6.11 9.52; -4.99 4.35 10.35; -1.66 3.22 10.82; -4.32 6.76 11.69; -3.68 4.81 11.95; -4.54 3.02 12.88; -3.00 7.30 13.21; -3.87 5.23 15.43; -3.19 3.40 14.53; -0.48 8.75 15.31; 0.22 6.47 6.00; -0.75 4.94 6.73; -0.09 2.98 7.18; -2.77 6.56 7.80; 0.58 5.41 8.37; -0.31 3.62 9.16; -1.43 7.00 9.54; -2.35 5.23 10.35; 1.01 4.12 10.82; -1.66 7.71 11.65; -1.02 5.69 12.02; -1.93 3.91 12.87; -0.34 8.08 13.26; -1.33 6.31 14.14; -0.62 4.39 14.36; -1.35 2.49 15.35"}, "notes_on_the_results": {"warnings": ["The electrode's bonds have changed by 0.15 Å rms since it was joined, so it may no longer have the named structure.", "At the interface, 1 W of the electrode's atoms lost at least half of their bonds within it."]}, "run_times": ["structure search with the learned potential PET-MAD and D3 (199 atoms): 480 s on 16 vCPUs (AMD EPYC).", "r²SCAN+rVV10 relaxation of the stack in our DFT code (199 atoms): 3,465 s on 32 vCPUs (AMD EPYC).", "r²SCAN+rVV10 gating of the stack with frozen ions in our DFT code (199 atoms): 1,117 s on 60 vCPUs (Intel Xeon).", "r²SCAN+rVV10 gating of the stack with relaxed ions in our DFT code (199 atoms): 13,454 s on 60 vCPUs (Intel Xeon).", "r²SCAN+rVV10 dielectric response of the bulk crystal in our DFT code (6 atoms): 34 s on 16 vCPUs (AMD EPYC)."]}